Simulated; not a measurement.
{"formula": "CuGaS2", "space_group": "I-42d", "property": "piezoelectric response", "method": {"name": "r²SCAN, from the Berry phases and stresses of strained cells, the Born charges and the vibrations at Γ, at 0 K", "program": "dft", "known_error": "In our tests of r²SCAN on three crystals like wurtzite, d₃₃ was 2 to 20% from the measured one, and a soft crystal's coefficients, or those whose electrons' and atoms' parts largely cancel, can be much further off."}, "notes": ["The coefficients are the independent ones of one domain, in Voigt's notation, with x along a and y in the plane of a and b. e is for a held strain, and d for a free crystal.", "The remaining notes are on the crystal's structure and ground state.", "r²SCAN puts Cu's and Ag's filled d levels too high, so such a compound's gap is typically 0.6 to 1.1 eV too narrow, and can close."], "caution": "Some of these results are doubtful; see the notes after them.", "structure": {"cell": {"a": 5.319, "c": 10.513}, "sites": [["Cu", "4a", 0, 0, 0], ["Ga", "4b", 0, 0, 0.5], ["S", "8d", 0.2501, 0.25, 0.125]], "relaxed_in": "r²SCAN", "starting_structure": "a measured one from the Crystallography Open Database"}, "values": {"largest_longitudinal_e_C_per_m2": 0.09, "largest_longitudinal_d_pC_per_N": 0.9, "largest_shear_d_pC_per_N": 1.6, "size_of_hydrostatic_d_pC_per_N": 0.0, "largest_longitudinal_g_mV_m_per_N": 10.0, "largest_thickness_coupling_k2_percent": 0.1, "largest_shear_thickness_coupling_k2_percent": 0.1, "largest_clamped_film_e31f_C_per_m2": 0.09, "largest_harvesting_figure_GPa": 0.1, "e_C_per_m2": {"e14": 0.08, "e36": 0.09}, "d_pC_per_N": {"d14": 1.4, "d36": 1.6}, "elastic_constants_GPa": {"C11": 118, "C12": 68.9, "C13": 70.5, "C33": 120, "C44": 54.3, "C66": 54.8}}, "ground_state": {"method": "r²SCAN", "program": "dft", "energy_above_hull_meV_per_atom": 0, "magnetic_order": "none"}, "notes_on_the_results": {"notes": ["The longitudinal e is largest in size along (x, y, z) = (0.58, 0.58, 0.58), at +0.09 C/m². Of that, −0.73 comes from the electrons with the atoms held, and +0.82 from the atoms' shifts.", "A plate's most nearly longitudinal thickness vibration has a coupling k² of up to 0.1%, with the plate's normal along (x, y, z) = (0.58, 0.58, 0.57). Along it, the static permittivity with the cell held is 9.8, and the stiffness against stretching is 159 GPa. A shear thickness vibration's k² is up to 0.1%, with the normal along (x, y, z) = (0.71, 0.00, 0.70).", "In a film that its substrate holds in the plane, the transverse coefficient e₃₁,f, which is the charge on its faces for a stretch in the plane, is up to 0.09 C/m² in size, with the film's normal along c. The harvesting figure e₃₁,f²/ε is up to 0.1 GPa, with the normal along c, where the film's relative permittivity is 10.2.", "In size, the largest longitudinal d is 0.9 pC/N, along (x, y, z) = (0.58, 0.58, 0.58). The largest voltage coefficient g of a plate with electrodes on its faces, which is d over the free crystal's permittivity, both along its normal, is 10.0 mV m/N, along (x, y, z) = (0.58, 0.58, 0.57). The largest shear coefficient of any cut is 1.6 pC/N in size, with the field along c, and the shear in the plane normal to the field. The crystal isn't polar, so an equal pressure on all sides gives no polarisation.", "No total e here reaches 0.1 C/m², and two programs' values can differ by 0.02 C/m², so e and the figures that follow from it are rough."]}, "run_times": {"this_property": ["r²SCAN DFPT Γ-point phonons, permittivity and Born charges with their ground state (8 atoms, 147 k-points, 960-point k-mesh for the field's response in a reduced basis): 5.2 min on 16 vCPUs (AMD EPYC).", "r²SCAN single point with Berry-phase polarisation, 5 runs (8 atoms, 7×7×7 k-mesh): 22 to 40 s each on 4 vCPUs (AMD EPYC), summing to 3.0 min.", "Together these used 95 vCPU-minutes."]}}